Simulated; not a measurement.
{"formula": "Tl3AlCr2Se6", "space_group": "C2/m", "property": "orbital make-up of the electronic states", "method": {"name": "r²SCAN, with Löwdin's projections of the states", "program": "our DFT code", "known_error": "In our tests on 61 crystals, our DFT code and VASP agreed within 0.05 eV on a centre and 1 point on a share nine times in ten, but another choice of orbitals often changes a share by 10 to 60% of itself, and typically moves a centre by 0.1 eV, or by 0.3 for an early metal's d and 0.7 for a metal's p."}, "notes": ["Our DFT code projects the states on free atoms' orbitals, made orthogonal by Löwdin's method, and our own script averages over energy, so counts and shares are approximate.", "A shell's centre is the mean energy of the middle 80% of its filled states, over all its element's atoms, and its marks are the means around their 10% and 90% points. Its count includes its share of the bonds, so a formally empty shell has one too.", "Energies are from the Fermi level, and states are counted down to −17 eV. A shell may have gaps between its marks, so its centre is a mean and needn't be a level. Weight in a distant band can pull a mark far out, and the centre too.", "Densities of states are of both spins, and are converged to about 5%, except beside narrow peaks and in dips. Those at the Fermi level are averaged over about 0.1 eV, so beside a steep edge they take in its tail.", "The rest of the states lies in shells that aren't named, such as most elements' outer s, or in no orbital, as between the atoms. Most metals' empty p shells aren't projected on, so their neighbours' counts and shares take in part of that weight.", "These states are calculated without spin–orbit coupling, which would split Se 4p and Tl 6p.", "The remaining notes are on the crystal's structure and ground state.", "r²SCAN can give a metal moments that are too large, or that the real one lacks, and can choose the wrong order."], "caution": "The crystal's structure or ground state is in some doubt; see the notes after the results.", "structure": {"cell": {"a": 6.563, "b": 11.372, "c": 7.939, "beta": 106.02}, "sites": [["Tl", "2a", 0, 0, 0], ["Tl", "4g", 0, 0.334, 0], ["Al", "2d", 0, 0.5, 0.5], ["Cr", "4h", 0, 0.1666, 0.5], ["Se", "4i", 0.2269, 0, 0.6781], ["Se", "8j", 0.226, 0.3337, 0.679]], "relaxed_in": "r²SCAN", "starting_structure": "a calculated one from the Alexandria database"}, "values": {"filled_shells": {"Tl 6s": {"electrons_per_atom": 1.8, "centre_eV": -5.67, "lower_mark_eV": -7.5, "upper_mark_eV": -2.1}, "Tl 6p": {"electrons_per_atom": 1.0, "centre_eV": null, "lower_mark_eV": null, "upper_mark_eV": -1.9}, "Al 3p": {"electrons_per_atom": 1.8, "centre_eV": null, "lower_mark_eV": null, "upper_mark_eV": -2.3}, "Cr 3d": {"electrons_per_atom": 4.7, "centre_eV": -2.68, "lower_mark_eV": -4.8, "upper_mark_eV": -1.6}, "Se 4p": {"electrons_per_atom": 4.6, "centre_eV": -3.23, "lower_mark_eV": -5.7, "upper_mark_eV": -1.4}}, "states_at_the_fermi_level_per_eV_per_atom": 0.044, "mean_states_per_eV_per_atom_in_ranges_from_the_fermi_level": {"−1.5 to 0 eV": 0.23, "−0.3 to 0 eV": 0.03, "0 to 0.3 eV": 0.16, "0 to 1.5 eV": 0.37}, "shares_at_the_fermi_level_percent": {"Se 4p": 32, "Cr 3d": 28, "Tl 6p": 26, "Tl 6s": 5, "the rest": 9}, "states_at_the_fermi_level_per_eV_per_atom_of_its_element": {"Tl 6s": 0.008, "Tl 6p": 0.046, "Al 3p": 0.002, "Cr 3d": 0.075, "Se 4p": 0.029}}, "ground_state": {"method": "r²SCAN", "program": "our DFT code", "energy_above_hull_meV_per_atom": 36, "magnetic_order": "ferromagnetic", "kind_of_order_is_decided_in_this_method": false}, "notes_on_the_results": {"notes": ["Part of Tl 6p lies far down, among the s bands, which pull its lower mark down to −13.5 eV, and can pull its centre too, which comes out at −5.59 eV, so neither is given as a value.", "Part of Al 3p lies far down, among the s bands, which pull its lower mark down to −13.7 eV, and can pull its centre too, which comes out at −7.22 eV, so neither is given as a value.", "Within 1.5 eV of the Fermi level the density of states, per eV and atom and averaged over about 0.1 eV, is highest (0.79) at the lower end of that range. Within 1.5 eV of the Fermi level it is lowest (0.027) at −0.10 eV.", "The remaining notes are on the crystal's structure and ground state.", "The magnetic order is undecided, since the lowest states are too close to rank with confidence.", "The ground state's bands, in r²SCAN, touch or overlap only slightly, and that functional can close a real gap.", "Spin–orbit coupling takes the ground state's density of states at the Fermi level from 0.04 to 0.07 per eV per atom."]}, "run_times": {"this_property": ["Our DFT code, r²SCAN single point with density of states (12 atoms, 245 k-points, 1,296-point k-mesh for the density of states, spin-polarised): 3.6 min on 16 vCPUs (Intel Xeon)."]}}